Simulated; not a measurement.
{"fragment": "CH3CH(CH2)CH3", "formula": "C4H9", "abbreviations": {"CH3CH(CH2)CH3": "isobutyl, C4H9"}, "face": "η₂-CuAl(001)", "about": "Part of a network of reactions for the thermal atomic layer deposition of CuAl on itself. The slab was cut from the crystal at rev-vdW-DF2's lattice (a = 12.064, b = 4.085, c = 6.914 Å), and is 11.3 Å thick, with its lowest 70% of atoms held and Al and Cu outermost. That cell is monoclinic, with β = 124.9°. In rev-vdW-DF2 it had the lowest surface energy of 43 endings of 6 low-index faces that aren't polar, each in its smallest cell, at chemical potentials midway between those of the film's equilibria with its two neighbouring solids. In rev-vdW-DF2's tests of this slab with Cl, CO and an adatom, a finer k-mesh than the energies' moved an energy of adsorption by up to 0.02 eV (1.6%), a wider cell (where the site was the same) by 0.01 eV (1.1%), and more held layers by 0.05 eV (3.6%), where the percentages are of those energies' mean size. The film is taken to be this form of the crystal, though it may grow in another, or be amorphous.", "method": "Plane-wave PAW DFT. rev-vdW-DF2 made the structures and vibrations, from starts that learned potentials proposed, and r²SCAN+rVV10, optB88-vdW and RPBE are single points on those structures. optB88-vdW is close kin to rev-vdW-DF2, so their agreement shows little, and RPBE has no dispersion, so it binds large fragments too weakly. A star marks what is adsorbed. Each fragment is alone in its cell on a clean face, where a film that grows is crowded and rough. Energies are electronic, with no zero-point energy unless they say so. The slab is Al60Cu55, with its lowest 80 atoms held, in a cell of 1.23 nm² by 30 Å, with a dipole correction. Its k-mesh is 2×2 shifted for structures and 3×3 shifted for energies, which are extrapolated from a Gaussian smearing of 0.2 eV. Each energy had a search for lower electronic states. rev-vdW-DF2's also tested for a magnet, and the other methods have spin only where it found one. Free molecules and solids were relaxed in rev-vdW-DF2 too, in cells and meshes of their own, and each method has one cutoff for them and the slab. Atoms count as bonded within 1.22 times the sum of their covalent radii plus 0.1 Å, and hollows of different stacking aren't told apart. Wavenumbers are with the slab held still, so by the reduced mass the stretch of a bond to one of its atoms is too low, by up to about half where that atom is much the lighter.", "search": "The learned potential PET-MAD relaxed 112 starts, which were made by docking it at random sites. It then tried 64 changes to the lowest. Another learned potential relaxed 144 more starts. DFT relaxed 5 of the proposed structures.", "known_errors": ["Against 9 binding energies of H, O and small molecules on Ru, Rh and Ir, derived from measurements, the mean absolute error was 0.33 eV (29% of the mean size) in rev-vdW-DF2, 0.49 (43%) in r²SCAN+rVV10, 0.33 (29%) in optB88-vdW and 0.29 (25%) in RPBE. In rev-vdW-DF2, all of them were too strong. RPBE's error is mostly that of NH₃ and two alkanes, which it binds too weakly or not at all. In rev-vdW-DF2, 7 differences between them of over 0.2 eV (0.61 on average) were 25% off, and 100% had the right sign. So rev-vdW-DF2 missed our pass mark (0.2 eV and 25%, with differences under 50% off and 85% right in sign). Trends between faces are barely tested. No measured case had a halogen, a precursor or a large ligand, or was on Mo or a compound.", "A random 75 early fragments were searched again, about three times as hard and from another seed. In rev-vdW-DF2 that found a state over 0.1 eV lower (3% of a mean formation energy) in 6 of them, by at most 0.8 eV. The larger ones among them had had about 50 to 65 starts on PET-MAD, where later ones have 112."], "formation_energy_eV": {"reaction": "4 CH4(g) → CH3CH(CH2)CH3* + 3.5 H2(g)", "rev-vdW-DF2": 1.69, "r²SCAN+rVV10": 2.0, "optB88-vdW": 1.58, "RPBE": 2.86, "range": "1.28 eV, 63% of their mean size (0.42 eV without RPBE)", "signs": "agree"}, "in_rev-vdW-DF2": {"bonded": "C to 1 Al", "bonds_to_the_slab_Å": {"C1–Al(s)": [2.02]}, "own_bonds_Å": {"C1–C4": 1.53, "C4–C6": 1.53, "C4–C10": 1.53}, "bader_charge_e": -0.75, "bader_charges_e": {"C1": -0.63, "C4": 0.08, "C6": 0.02, "C10": 0.02}, "work_function_eV": {"clean": 4.09, "with_it": 4.05}, "largest_move_of_a_slab_atom_Å": 0.37, "poses_and_their_eV_above_it_on_the_structures_mesh": [["C to 1 Al", 0.0], ["C to 1 Al", 0.1]], "structure_Å": "C1 0.00 0.00 2.19; H2 -0.62 -0.58 2.90; H3 -0.43 1.02 2.17; C4 1.45 0.04 2.69; H5 2.13 0.17 1.79; C6 1.73 1.22 3.61; H7 1.51 2.18 3.10; H8 1.09 1.17 4.51; H9 2.78 1.24 3.93; C10 1.86 -1.29 3.33; H11 1.65 -2.14 2.66; H12 1.30 -1.44 4.26; H13 2.94 -1.30 3.57; Al(s) -0.35 -0.73 0.35"}, "run_times": ["a search for a fragment's poses with the learned potential PET-MAD (128 atoms): 917 s on 16 vCPUs (AMD EPYC).", "relaxations with a learned potential, and not DFT (128 atoms): 38 s on one shared H100.", "rev-vdW-DF2 relaxation of a slab, 6 runs (115 to 128 atoms): 109 to 412 s each on 16 vCPUs (AMD EPYC, Intel Xeon).", "rev-vdW-DF2 single point on a slab, with a search for lower electronic states, 3 runs (115 to 128 atoms): 36 to 1,153 s each on 16 vCPUs (AMD EPYC).", "r²SCAN+rVV10 single point on a slab, with a search for lower electronic states, 2 runs (115 to 128 atoms): 228 to 314 s each on 16 vCPUs (AMD EPYC).", "optB88-vdW single point on a slab, with a search for lower electronic states, 2 runs (115 to 128 atoms): 102 to 135 s each on 16 vCPUs (AMD EPYC, Intel Xeon).", "RPBE single point on a slab, with a search for lower electronic states, 2 runs (115 to 128 atoms): 85 to 120 s each on 16 vCPUs (AMD EPYC, Intel Xeon).", "rev-vdW-DF2 force constants of an adsorbate by finite differences in the DFT code, 3 runs (128 atoms): 514 to 1,093 s each on 16 vCPUs (AMD EPYC, Intel Xeon)."]}